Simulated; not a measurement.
{"formula": "YIrO4", "space_group": "P2_1/c", "property": "electric field gradients and quadrupole couplings", "method": {"name": "r²SCAN", "program": "dft", "known_error": "These runs use the DFT code's usual PAW data, as the ground state did."}, "notes": ["The gradients are for atoms at rest. Vzz is the tensor's principal value of largest size. A coupling is the size of eQVzz/h, for the isotope's tabulated quadrupole moment Q (Stone, IAEA, INDC(NDS)-0833, 2021). A site's number counts its element's sites in the structure's order.", "Spin–orbit coupling is left out, which can move the gradients at and beside Ir. In our tests it moved some heavy elements' by next to nothing, and Bi's in Bi₂Se₃ by over half.", "The gradients are those of the magnetic state, whose order, uneven filling of the orbitals or slight distortion can give a site a gradient or an asymmetry that the structure's symmetry forbids. Where it makes a site's atoms differ, the largest is given. An NQR line leaves out the hyperfine field of that order, which would split it.", "The gradient at Ir depends on how its open d shell is filled, which spin–orbit coupling, left out here, can change. In our tests on four salts of Fe with nearly degenerate d orbitals, the splittings were mostly 1.6 to 3 times too large.", "The remaining notes are on the crystal's structure and ground state.", "The magnetic orders were compared without spin–orbit coupling, which is strong on Ir, and can change which is lowest.", "r²SCAN can choose the wrong magnetic order, or give one to a crystal that really has none."], "caution": "Some of these results are doubtful; see the notes after them.", "values": {"sites": {"Y": {"Vzz_1e21_V_per_m2": 7.96, "asymmetry": 0.82}, "Ir": {"Vzz_1e21_V_per_m2": 20.8, "asymmetry": 0.63, "Vzz_axis": "at 35° to its shortest bond (to O)", "isotope": "191Ir", "quadrupole_coupling_size_MHz": 411, "highest_NQR_line_MHz": 219}, "O1": {"Vzz_1e21_V_per_m2": 8.49, "asymmetry": 0.16, "isotope": "17O", "quadrupole_coupling_size_MHz": 5.26, "highest_NQR_line_MHz": 1.57}, "O2": {"Vzz_1e21_V_per_m2": 9.25, "asymmetry": 0.33, "isotope": "17O", "quadrupole_coupling_size_MHz": 5.73, "highest_NQR_line_MHz": 1.68}, "O3": {"Vzz_1e21_V_per_m2": 9.84, "asymmetry": 0.2, "isotope": "17O", "quadrupole_coupling_size_MHz": 6.09, "highest_NQR_line_MHz": 1.81}, "O4": {"Vzz_1e21_V_per_m2": 8.11, "asymmetry": 0.23, "isotope": "17O", "quadrupole_coupling_size_MHz": 5.02, "highest_NQR_line_MHz": 1.49}}}, "structure": {"cell": {"a": 7.523, "b": 5.334, "c": 7.336, "beta": 98.94}, "sites": [["Y", "4e", 0.1524, 0.2204, 0.392], ["Ir", "4e", 0.338, 0.7292, 0.1994], ["O", "4e", 0.1121, 0.5257, 0.1763], ["O", "4e", 0.1873, 0.0123, 0.1205], ["O", "4e", 0.3327, 0.6228, 0.9445], ["O", "4e", 0.4399, 0.0976, 0.8049]], "relaxed_in": "r²SCAN", "starting_structure": "a calculated one from the Alexandria database"}, "ground_state": {"method": "r²SCAN", "program": "dft", "energy_above_hull_meV_per_atom": 11, "magnetic_order": "antiferromagnetic"}, "notes_on_the_results": {"notes": ["By Löwdin's projections in the DFT code, Ir's d orbitals hold 6.76 electrons, and dxy + dx²−y² − (dxz + dyz)/2 − dz² is +0.22, with z along the axis of Vzz. These counts move charge from anions to cations, so they compare only between sites with like neighbours, and to about 0.03 electron. A positive imbalance makes Vzz more positive, but uneven p orbitals, which aren't counted, often outweigh it.", "The gradient at Ir is less sure than the known error says.", "Where the asymmetry is near 1, Vzz's sign and axis say little.", "The remaining notes are on the crystal's structure and ground state.", "Without a U, the gap in r²SCAN of a compound with moments on an open d shell can be several times too narrow.", "By the formula's charges, its Ir has four 5d electrons, and in an octahedron spin–orbit coupling usually leaves such an ion with no moment (J = 0). So the real crystal may well have no moments on Ir, and no order of them. In our tests K₂OsBr₆ and Ba₂YIrO₆ kept their moments even with the coupling, though both are really non-magnetic (Warzanowski et al., doi:10.1103/PhysRevB.108.125120, 2023; and Hammerath et al., arXiv:1707.06027, 2017).", "We don't give the band gap with spin–orbit coupling, which is in doubt."]}, "run_times": {"this_property": ["r²SCAN single point with electric field gradients (24 atoms, 128 k-points, spin-polarised): 2.5 min on 4 vCPUs (Intel Xeon).", "r²SCAN single point (24 atoms, 128 k-points, spin-polarised): 78 s on 16 vCPUs (Intel Xeon).", "Together these used 31 vCPU-minutes."]}}